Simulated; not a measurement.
{"formula": "Rb3PO3S", "space_group": "R3c", "property": "electric field gradients and quadrupole couplings", "method": {"name": "r²SCAN", "program": "dft", "known_error": "In our tests on 74 crystals, 83 quadrupole couplings of various elements lay typically 10% from the measured ones, and within 25% four times in five, though small ones can be far off."}, "notes": ["The gradients are for atoms at rest. Vzz is the tensor's principal value of largest size. A coupling is the size of eQVzz/h, for the isotope's tabulated quadrupole moment Q (Stone, IAEA, INDC(NDS)-0833, 2021).", "The remaining notes are on the crystal's structure and ground state.", "The gap in r²SCAN is typically 20 to 30% too narrow, by our tests."], "caution": "Some of these results are doubtful; see the notes after them.", "values": {"sites": {"Rb": {"Vzz_1e21_V_per_m2": -5.5, "asymmetry": 0.94, "Vzz_axis": "at 14° to its shortest bond (to O)", "isotope": "87Rb", "quadrupole_coupling_size_MHz": 17.7, "highest_NQR_line_MHz": 10.1}, "P": {"Vzz_1e21_V_per_m2": 3.79, "asymmetry": 0.0}, "O": {"Vzz_1e21_V_per_m2": 8.15, "asymmetry": 0.05, "isotope": "17O", "quadrupole_coupling_size_MHz": 5.04, "highest_NQR_line_MHz": 1.51}, "S": {"Vzz_1e21_V_per_m2": 14.8, "asymmetry": 0.0, "isotope": "33S", "quadrupole_coupling_size_MHz": 24.8, "highest_NQR_line_MHz": 12.4}}}, "structure": {"cell": {"a": 9.686, "c": 13.664}, "sites": [["Rb", "18b", 0.0007, 0.3077, 0], ["P", "6a", 0, 0, 0.2892], ["O", "18b", 0.0094, 0.1559, 0.8225], ["S", "6a", 0, 0, 0.1338]], "relaxed_in": "r²SCAN", "starting_structure": "a calculated one, made by putting other elements into a structure from the Materials Project or the Crystallography Open Database and relaxing it with the learned potential PET-OMat"}, "ground_state": {"method": "r²SCAN", "program": "dft", "energy_above_hull_meV_per_atom": 22, "magnetic_order": "none"}, "notes_on_the_results": {"notes": ["Where the asymmetry is near 1, Vzz's sign and axis say little.", "The remaining notes are on the crystal's structure and ground state.", "The crystal lies 22 meV per atom above another structure of this formula, one built by analogy with a form of K₃PO₃S, in space group P2_1/m."]}, "run_times": {"this_property": ["r²SCAN single point with electric field gradients (16 atoms, 108 k-points): 22 s on 4 vCPUs (Intel Xeon)."]}}